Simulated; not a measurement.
{"formula": "K4CdBr6", "space_group": "R-3c", "property": "relaxed structure and formation energy", "method": {"name": "r²SCAN+rVV10", "program": "dft", "known_error": "On compounds with a large volume per atom in our tests, it missed measured formation enthalpies by 0.06 eV per atom and volumes by 1.7% on average. Its competing phases and elements may have used one too. Put on one zero, their energies agreed within 0.13 meV per atom in nine of ten, but about one magnetic run in fifty ended in another state."}, "notes": ["A learned potential took the relaxation's first steps, and DFT finished it. No distortion of lower symmetry was looked for, except any that an order of spins or orbitals brings, so the crystal may be unstable against one.", "The hull is built from a list of measured and predicted phases of these elements, in the same method. Most of those were relaxed by a learned potential and then loosely by DFT, which in a few left the potential's cell as it was.", "A label such as K1 counts that element's sites, in the structure's order.", "The formation energy is relative to bcc K, hcp Cd and solid Br₂.", "Our list of phases has no other structure of this formula, so none was compared.", "The gap of a halide in r²SCAN+rVV10 is typically 25 to 35% too narrow, by our tests."], "structure": {"cell": {"a": 12.6, "c": 15.493}, "sites": [["K", "6a", 0, 0, 0.25], ["K", "18e", 0.3823, 0, 0.25], ["Cd", "6b", 0, 0, 0], ["Br", "36f", 0.0344, 0.1955, 0.396]], "relaxed_in": "r²SCAN+rVV10", "before_relaxation": {"source": "a calculated one from the Materials Cloud three-dimensional crystals database, as copied in the data set Massive Atomic Diversity", "space_group": "R-3c", "cell": {"a": 12.609, "c": 15.532}, "sites": [["K", "6a", 0, 0, 0.25], ["K", "18e", 0.3838, 0, 0.25], ["Cd", "6b", 0, 0, 0], ["Br", "36f", 0.0351, 0.1949, 0.3968]]}}, "values": {"formation_energy_eV_per_atom": -1.738, "energy_above_hull_meV_per_atom": 0, "cohesive_energy_eV_per_atom": 3.0, "band_gap_eV": 3.88, "gap_is_direct": false, "least_direct_gap_eV": 3.99, "density_g_per_cm3": 3.5, "volume_Å3_per_atom": 32.28, "magnetic_order": "none", "dimensions_of_bonding": 3, "is_polar": false, "nearest_neighbours_Å": {"Cd–Br": 2.79, "K–Br": 3.21}, "neighbours": {"K1": "6 Br at 3.21 Å [distorted KBr₆ trigonal prism]", "K2": "8 Br at 3.34 to 3.50 Å", "Cd": "6 Br at 2.79 Å [CdBr₆ octahedron]", "Br": "1 Cd at 2.79 Å and 5 K at 3.21 to 3.50 Å"}, "shortest_distances_of_other_pairs_Å": {"K–Cd": 3.87}, "lowest_mixture_of_other_formulas": [{"formula": "KBr", "space_group": "Fm-3m", "share_of_atoms": 0.545, "formation_energy_eV_per_atom": -1.979, "structure_is_from": "the Materials Project"}, {"formula": "KCdBr3", "space_group": "Pnma", "share_of_atoms": 0.455, "formation_energy_eV_per_atom": -1.446, "structure_is_by_analogy": true}], "energy_above_that_mixture_meV_per_atom": -1}, "notes_on_the_results": {"notes": ["The relaxed crystal is itself among the listed phases, one built by analogy with a form of Rb₄CdBr₆.", "No moments survive from a start with parallel spins.", "The band gap is indirect, from the zone-boundary point k = (0, 0.5, 1) to Γ. The least direct gap lies at Γ. Here k is in the reciprocal axes of the conventional cell."]}, "run_times": {"relaxation_and_ground_state": ["The learned potential PET-MAD, first guess at the structure, which DFT may not use (22 atoms): 13 s on 4 vCPUs (AMD EPYC).", "r²SCAN+rVV10 single point, 2 runs (22 atoms): 8 s (3×3×3 k-mesh, spin-polarised) and 12 s (54 k-points) on 16 vCPUs (AMD EPYC).", "r²SCAN+rVV10 relaxation (22 atoms, 3×3×3 k-mesh, 5 steps): 15 s on 16 vCPUs (AMD EPYC).", "r²SCAN+rVV10 single point with band energies, 2 runs (22 atoms, 3×3×3 k-mesh): 10 s (bands at 9 k-points) and 17 s (bands at 28 k-points) on 16 vCPUs (AMD EPYC).", "Together these used 17 vCPU-minutes."]}}